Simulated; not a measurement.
{"material": "PdSb on Ge(110)", "family": "metallic compounds on silicon and germanium", "design": {"semiconductor": "Ge", "face": "(110)", "contact": "PdSb"}, "name": "PdSb on Ge(110)", "semiconductor": "Ge", "semiconductor_face": "(110)", "contact": "PdSb", "contact_structure": "relaxed from COD 1538673", "contact_space_group": "P6_3/mmc", "spin": "none, so any magnetic order is left out", "terminating_element": null, "segregated_element": null, "method": "Periodic cells of alternating semiconductor and contact, each with two interfaces and its own orientation of the contact, which takes the strain. The learned potential PET-MAD chose each cell's endings and arrangement. Our DFT code then relaxed all but the semiconductor's middle in r²SCAN (PAW, 480 eV). A barrier joins r²SCAN's Fermi level to the bulk's HSE06 band edges through the electrostatic potential in that middle, with spin–orbit coupling in the valence edge. It and the interface energy are means of the cell's two interfaces. The interface energy is against the bulk semiconductor and the strained contact, whose strain energy is the learned potential's, at the chemical potentials given, which are in the middle of any range that is left free, and against the pure element for any added atoms. That with no reservoir has each cell at the potentials that favour it least, of those that the two crystals allow. A relaxation has settled once its forces are under 0.12 eV/Å and the next step promises under 0.03 eV, or once they are under 0.35 eV/Å and two steps have gained under 0.03 eV.", "check_against_measurements": {"summary": "This method failed its comparison with measurements on such contacts. Against published barriers of 12 compound contacts on Si and Ge, half of them sputtered nitrides and most with one reading, it was 0.30 eV off (root mean square). The difference between two contacts was 0.36 eV off, which is worse than the 0.26 eV of predicting none, and had the right sign in only 7 of 18 pairs that differ by 0.2 eV or more. Three of the nitrides, including the worst miss, had an amorphous layer at the interface, which the calculation lacks, but it fails without them too. SiGe and interface energies are unchecked. So these values are this method's, and aren't known to be a real contact's.", "properties": {}}, "known_limit": "In the comparison with measurements, six of the seven contacts on Ge whose electron barriers were calculated under 0.35 eV measure 0.49 to 0.60 eV. So a low calculated electron barrier on Ge, or a high one for holes, is probably not a real contact's.", "notes": ["every interface is clean and at 0 K; the search lets the outer 3 to 4 Å of each crystal mix, which for a reactive metal can take up most or all of the contact, as that may be only 11 Å thick", "the search is short and can miss the lowest arrangement, and the barriers have no image lowering or band bending", "the k-mesh is shifted to leave out the zone's centre, so states at a band's very edge aren't sampled; a negative barrier means that the Fermi level lies in the band, and its size is rough", "VASP supplied the band edges' small steps from the k-mesh to the true extrema, and the spin–orbit shift"], "caution": "Some of these results are doubtful; see the notes after them.", "electron_barrier_eV": 0.67, "hole_barrier_eV": -0.02, "hse06_band_gap_eV": 0.65, "interface_energy_J_per_m2": 0.49, "interface_energy_with_no_reservoir_J_per_m2": 0.77, "values_are": "means over the cells", "cells_without_a_result": 0, "barrier_standard_error_eV": 0.1, "barrier_standard_error_is": "from the 0.14 eV by which such a contact's cells usually scatter", "chemical_potentials_against_the_elements_eV": {"Ge": 0.0, "Pd": -0.44, "Sb": -0.44}, "cells": [{"contact_face": "(10-10)", "contact_strains_percent": [0.6, -2.3], "area_angstrom2": 45.6, "formula": "Ge54Pd16Sb14", "electron_barrier_eV": 0.72, "hole_barrier_eV": -0.07, "interface_energy_J_per_m2": 0.42, "rough_electron_barriers_at_the_semiconductors_upper_and_lower_faces_from_the_field_in_its_middle_eV": [0.65, 0.79], "k_mesh": [4, 4, 1], "largest_force_eV_per_angstrom": 0.019, "relaxation_settled": true, "thickest_mixed_layer_angstrom": 0.0, "contact_atoms": 30, "contact_atoms_over_3.6_angstrom_from_the_semiconductors": 20, "structure_from_the_learned_potential": {"lattice_angstrom": [[4.013, 5.676, 0.0], [-4.013, 5.676, 0.0], [-0.009, -2.255, 40.495]], "species": ["Sb", "Sb", "Sb", "Sb", "Pd", "Pd", "Pd", "Pd", "Ge", "Ge", "Ge", "Ge", "Ge", "Ge", "Ge", "Ge", "Ge", "Ge", "Ge", "Ge", "Ge", "Ge", "Ge", "Ge", "Ge", "Ge", "Ge", "Ge", "Ge", "Ge", "Ge", "Ge", "Ge", "Ge", "Ge", "Ge", "Ge", "Ge", "Ge", "Ge", "Ge", "Ge", "Ge", "Ge", "Ge", "Ge", "Ge", "Ge", "Ge", "Ge", "Ge", "Ge", "Ge", "Ge", "Ge", "Ge", "Ge", "Ge", "Ge", "Ge", "Ge", "Ge", "Sb", "Sb", "Pd", "Pd", "Pd", "Pd", "Sb", "Sb", "Sb", "Sb", "Pd", "Pd", "Pd", "Pd", "Sb", "Sb", "Sb", "Sb", "Pd", "Pd", "Pd", "Pd"], "cartesian_positions_angstrom": [[-2.012, 6.046, -17.066], [2.001, 6.046, -17.066], [-0.002, 8.667, -15.86], [-0.002, 2.991, -15.86], [-2.009, 4.512, -14.927], [2.004, 4.512, -14.926], [2.006, 7.27, -14.434], [-2.007, 7.27, -14.434], [-0.001, 0.147, -13.877], [-0.002, 5.823, -13.877], [2.01, 8.464, -12.23], [-2.003, 8.464, -12.23], [0.004, 4.24, -11.979], [0.004, 9.915, -11.979], [2.009, 7.11, -10.114], [-2.005, 7.11, -10.114], [0.002, 5.683, -10.009], [0.002, 11.358, -10.009], [-2.005, 8.496, -8.061], [2.008, 8.496, -8.061], [0.002, 4.251, -8.018], [0.002, 9.927, -8.018], [-2.007, 7.095, -6.02], [2.007, 7.095, -6.02], [-4.013, 5.676, -6.02], [0.0, 5.676, -6.02], [0.0, 9.932, -4.013], [0.0, 4.257, -4.013], [-2.007, 8.514, -4.013], [-2.007, 2.838, -4.013], [-2.007, 7.095, -2.007], [2.007, 7.095, -2.007], [-4.013, 5.676, -2.007], [0.0, 5.676, -2.007], [0.0, 9.932, 0.0], [0.0, 4.257, 0.0], [-2.007, 8.514, 0.0], [-2.007, 2.838, 0.0], [-2.007, 7.095, 2.007], [2.007, 7.095, 2.007], [-4.013, 5.676, 2.007], [0.0, 5.676, 2.007], [0.0, 9.932, 4.013], [0.0, 4.257, 4.013], [-2.007, 8.514, 4.013], [-2.007, 2.838, 4.013], [-2.007, 7.095, 6.02], [2.007, 7.095, 6.02], [-4.013, 5.676, 6.02], [0.0, 5.676, 6.02], [-2.009, 2.85, 8.007], [2.004, 2.85, 8.007], [-0.002, 4.279, 8.07], [-0.002, 9.954, 8.071], [2.004, 7.079, 9.978], [-2.009, 7.079, 9.979], [4.011, 5.657, 10.142], [-0.002, 5.657, 10.142], [-2.009, 2.904, 11.888], [2.005, 2.904, 11.888], [-0.002, 9.981, 12.284], [-0.002, 4.306, 12.284], [-2.011, 6.942, 13.949], [2.003, 6.942, 13.949], [-0.004, 10.974, 14.598], [-0.004, 5.298, 14.598], [-0.004, 8.157, 15.315], [-0.004, 2.482, 15.315], [2.002, 4.011, 16.144], [-2.012, 4.011, 16.144], [-0.011, 6.549, 17.386], [-0.011, 0.874, 17.387], [-2.018, 5.206, 18.618], [1.996, 5.206, 18.618], [1.993, 8.05, 18.542], [-2.02, 8.05, 18.542], [-0.012, 3.756, 19.834], [-0.012, 9.432, 19.834], [-2.02, 6.617, 20.959], [1.993, 6.617, 20.959], [-0.014, 10.843, 22.196], [-0.014, 5.167, 22.196], [-0.015, 7.996, 22.24], [-0.015, 2.32, 22.24]]}, "structure_relaxed_in_r2scan": {"lattice_angstrom": [[4.013, 5.676, 0.0], [-4.013, 5.676, 0.0], [-0.013, -2.265, 40.377]], "species": ["Sb", "Sb", "Sb", "Sb", "Pd", "Pd", "Pd", "Pd", "Ge", "Ge", "Ge", "Ge", "Ge", "Ge", "Ge", "Ge", "Ge", "Ge", "Ge", "Ge", "Ge", "Ge", "Ge", "Ge", "Ge", "Ge", "Ge", "Ge", "Ge", "Ge", "Ge", "Ge", "Ge", "Ge", "Ge", "Ge", "Ge", "Ge", "Ge", "Ge", "Ge", "Ge", "Ge", "Ge", "Ge", "Ge", "Ge", "Ge", "Ge", "Ge", "Ge", "Ge", "Ge", "Ge", "Ge", "Ge", "Ge", "Ge", "Ge", "Ge", "Ge", "Ge", "Sb", "Sb", "Pd", "Pd", "Pd", "Pd", "Sb", "Sb", "Sb", "Sb", "Pd", "Pd", "Pd", "Pd", "Sb", "Sb", "Sb", "Sb", "Pd", "Pd", "Pd", "Pd"], "cartesian_positions_angstrom": [[-2.005, 6.202, -17.042], [2.008, 6.202, -17.042], [0.001, 8.664, -15.866], [0.0, 2.989, -15.866], [-2.006, 4.543, -15.037], [2.007, 4.542, -15.037], [2.007, 7.284, -14.398], [-2.006, 7.285, -14.398], [0.001, 0.098, -13.85], [0.001, 5.774, -13.85], [2.007, 8.438, -12.179], [-2.006, 8.438, -12.179], [0.001, 4.214, -11.935], [0.001, 9.89, -11.935], [2.007, 7.099, -10.071], [-2.006, 7.099, -10.071], [0.0, 5.683, -9.967], [0.0, 11.358, -9.967], [-2.006, 8.503, -8.044], [2.007, 8.503, -8.044], [0.0, 4.248, -8.001], [0.0, 9.924, -8.001], [-2.007, 7.095, -6.02], [2.007, 7.095, -6.02], [-4.013, 5.676, -6.02], [0.0, 5.676, -6.02], [0.0, 9.932, -4.013], [0.0, 4.257, -4.013], [-2.007, 8.514, -4.013], [-2.007, 2.838, -4.013], [-2.007, 7.095, -2.007], [2.007, 7.095, -2.007], [-4.013, 5.676, -2.007], [0.0, 5.676, -2.007], [0.0, 9.932, 0.0], [0.0, 4.257, 0.0], [-2.007, 8.514, 0.0], [-2.007, 2.838, 0.0], [-2.007, 7.095, 2.007], [2.007, 7.095, 2.007], [-4.013, 5.676, 2.007], [0.0, 5.676, 2.007], [0.0, 9.932, 4.013], [0.0, 4.257, 4.013], [-2.007, 8.514, 4.013], [-2.007, 2.838, 4.013], [-2.007, 7.095, 6.02], [2.007, 7.095, 6.02], [-4.013, 5.676, 6.02], [0.0, 5.676, 6.02], [-2.009, 2.854, 7.999], [2.005, 2.854, 7.999], [-0.002, 4.279, 8.062], [-0.002, 9.955, 8.062], [2.003, 7.099, 9.968], [-2.01, 7.099, 9.968], [4.01, 5.678, 10.111], [-0.003, 5.678, 10.111], [-2.012, 2.926, 11.906], [2.002, 2.926, 11.906], [-0.005, 10.012, 12.239], [-0.005, 4.336, 12.239], [-2.014, 6.928, 13.944], [2.0, 6.928, 13.944], [-0.007, 10.936, 14.593], [-0.007, 5.26, 14.593], [-0.008, 8.101, 15.387], [-0.008, 2.425, 15.387], [1.999, 4.003, 16.111], [-2.014, 4.003, 16.111], [-0.01, 6.39, 17.34], [-0.01, 0.715, 17.34], [-2.017, 5.139, 18.665], [1.996, 5.139, 18.665], [1.997, 8.003, 18.319], [-2.016, 8.003, 18.319], [-0.01, 3.646, 19.789], [-0.01, 9.322, 19.789], [-2.018, 6.714, 20.865], [1.995, 6.714, 20.865], [-0.011, 10.892, 21.991], [-0.011, 5.217, 21.991], [-0.012, 8.031, 22.281], [-0.012, 2.355, 22.281]]}}, {"contact_face": "(10-10)", "contact_strains_percent": [0.6, -2.3], "area_angstrom2": 68.3, "formula": "Ge78Pd32Sb24", "electron_barrier_eV": 0.62, "hole_barrier_eV": 0.03, "interface_energy_J_per_m2": 0.56, "k_mesh": [4, 4, 1], "largest_force_eV_per_angstrom": 0.045, "relaxation_settled": true, "thickest_mixed_layer_angstrom": 0.2, "contact_atoms": 56, "contact_atoms_over_3.6_angstrom_from_the_semiconductors": 38, "structure_from_the_learned_potential": {"lattice_angstrom": [[4.013, 5.676, 0.0], [-8.027, 5.676, 0.0], [-2.68, -0.962, 42.29]], "species": ["Sb", "Sb", "Sb", "Sb", "Sb", "Sb", "Pd", "Pd", "Pd", "Pd", "Pd", "Pd", "Ge", "Ge", "Pd", "Ge", "Ge", "Ge", "Ge", "Ge", "Ge", "Ge", "Ge", "Ge", "Ge", "Ge", "Ge", "Ge", "Ge", "Ge", "Ge", "Ge", "Ge", "Ge", "Ge", "Ge", "Ge", "Ge", "Ge", "Ge", "Ge", "Ge", "Ge", "Ge", "Ge", "Ge", "Ge", "Ge", "Ge", "Ge", "Ge", "Ge", "Ge", "Ge", "Ge", "Ge", "Ge", "Ge", "Ge", "Ge", "Ge", "Ge", "Ge", "Ge", "Ge", "Ge", "Ge", "Ge", "Ge", "Ge", "Ge", "Ge", "Ge", "Ge", "Ge", "Ge", "Ge", "Ge", "Ge", "Ge", "Ge", "Ge", "Ge", "Ge", "Ge", "Ge", "Ge", "Ge", "Ge", "Pd", "Ge", "Ge", "Pd", "Pd", "Pd", "Pd", "Pd", "Pd", "Sb", "Sb", "Sb", "Sb", "Sb", "Sb", "Pd", "Pd", "Pd", "Pd", "Pd", "Pd", "Sb", "Sb", "Sb", "Sb", "Sb", "Sb", "Pd", "Pd", "Pd", "Pd", "Pd", "Pd", "Sb", "Sb", "Sb", "Sb", "Sb", "Sb", "Pd", "Pd", "Pd", "Pd", "Pd", "Pd"], "cartesian_positions_angstrom": [[-0.384, 7.282, -16.297], [-5.636, 5.47, -16.296], [0.998, 3.537, -16.19], [3.01, 6.365, -15.184], [-3.555, 8.313, -15.116], [-2.469, 4.436, -15.112], [0.97, 7.647, -13.992], [-6.984, 5.089, -13.99], [-4.372, 6.047, -13.884], [-1.65, 6.708, -13.884], [-0.37, 3.248, -13.727], [2.372, 3.852, -13.735], [-6.42, 7.338, -12.739], [0.403, 5.422, -12.734], [-0.99, 0.712, -12.494], [-1.926, 8.377, -12.095], [-4.103, 4.392, -12.087], [-2.001, 3.041, -11.894], [-4.036, 9.716, -11.882], [-6.034, 7.103, -10.194], [0.019, 5.672, -10.19], [-1.984, 7.069, -10.007], [-4.034, 5.704, -10.001], [-4.004, 11.331, -9.97], [2.005, 7.114, -9.972], [1.981, 2.802, -8.098], [0.025, 4.292, -8.099], [-2.002, 8.508, -8.019], [-4.018, 4.262, -8.018], [-1.985, 2.879, -7.993], [-4.035, 9.89, -7.992], [-2.007, 7.095, -6.02], [-6.02, 7.095, -6.02], [2.007, 7.095, -6.02], [-4.013, 5.676, -6.02], [-8.027, 5.676, -6.02], [0.0, 5.676, -6.02], [-4.013, 4.257, -4.013], [-4.013, 9.932, -4.013], [0.0, 4.257, -4.013], [-2.007, 8.514, -4.013], [-6.02, 8.514, -4.013], [-2.007, 2.838, -4.013], [-2.007, 7.095, -2.007], [-6.02, 7.095, -2.007], [2.007, 7.095, -2.007], [-4.013, 5.676, -2.007], [-8.027, 5.676, -2.007], [0.0, 5.676, -2.007], [-4.013, 4.257, 0.0], [-4.013, 9.932, 0.0], [0.0, 4.257, 0.0], [-2.007, 8.514, 0.0], [-6.02, 8.514, 0.0], [-2.007, 2.838, 0.0], [-2.007, 7.095, 2.007], [-6.02, 7.095, 2.007], [2.007, 7.095, 2.007], [-4.013, 5.676, 2.007], [-8.027, 5.676, 2.007], [0.0, 5.676, 2.007], [-4.013, 4.257, 4.013], [-4.013, 9.932, 4.013], [0.0, 4.257, 4.013], [-2.007, 8.514, 4.013], [-6.02, 8.514, 4.013], [-2.007, 2.838, 4.013], [-2.007, 7.095, 6.02], [-6.02, 7.095, 6.02], [2.007, 7.095, 6.02], [-4.013, 5.676, 6.02], [-8.027, 5.676, 6.02], [0.0, 5.676, 6.02], [-4.038, 9.89, 7.994], [-1.987, 2.878, 7.993], [-4.021, 4.26, 8.017], [-2.004, 8.507, 8.018], [0.022, 4.289, 8.097], [1.979, 2.8, 8.1], [2.002, 7.106, 9.967], [-4.005, 11.328, 9.973], [-4.035, 5.7, 10.002], [-1.984, 7.063, 10.002], [0.016, 5.666, 10.19], [-6.034, 7.1, 10.195], [-4.041, 9.7, 11.88], [-2.001, 3.028, 11.891], [-4.098, 4.384, 12.084], [-1.924, 8.37, 12.09], [3.01, 6.367, 12.487], [0.394, 5.412, 12.73], [-6.413, 7.33, 12.74], [-0.362, 3.227, 13.717], [2.374, 3.842, 13.742], [-1.649, 6.706, 13.88], [-4.37, 6.028, 13.89], [-6.985, 5.087, 13.98], [0.973, 7.634, 13.994], [-3.552, 8.303, 15.108], [-2.461, 4.426, 15.109], [3.014, 6.356, 15.183], [0.998, 3.524, 16.186], [-5.638, 5.454, 16.29], [-0.383, 7.27, 16.291], [-1.023, 4.903, 17.48], [-2.335, 8.741, 17.536], [0.349, 1.189, 17.524], [-3.69, 3.981, 17.54], [-5.006, 7.824, 17.48], [1.65, 5.861, 17.524], [-1.694, 2.558, 18.767], [-3.017, 6.36, 18.751], [-4.327, 10.168, 18.759], [0.319, 5.407, 19.886], [-1.008, 9.196, 19.912], [-6.347, 7.316, 19.889], [-1.681, 6.821, 21.128], [-3.014, 10.632, 21.161], [-0.342, 3.052, 21.145], [-4.354, 5.886, 21.142], [2.336, 4.009, 21.124], [0.995, 7.762, 21.162], [-2.359, 4.458, 22.394], [-3.683, 8.254, 22.372], [3.015, 6.367, 22.398], [-0.363, 7.281, 23.528], [-5.687, 5.416, 23.533], [1.018, 3.542, 23.518], [-2.357, 8.714, 24.75], [0.341, 1.204, 24.805], [-1.03, 4.911, 24.762], [-5.015, 7.792, 24.748], [1.683, 5.909, 24.766], [-3.703, 3.95, 24.804]]}, "structure_relaxed_in_r2scan": {"lattice_angstrom": [[4.013, 5.676, 0.0], [-8.027, 5.676, 0.0], [-2.687, -0.954, 42.155]], "species": ["Sb", "Sb", "Sb", "Sb", "Sb", "Sb", "Pd", "Pd", "Pd", "Pd", "Pd", "Pd", "Ge", "Ge", "Pd", "Ge", "Ge", "Ge", "Ge", "Ge", "Ge", "Ge", "Ge", "Ge", "Ge", "Ge", "Ge", "Ge", "Ge", "Ge", "Ge", "Ge", "Ge", "Ge", "Ge", "Ge", "Ge", "Ge", "Ge", "Ge", "Ge", "Ge", "Ge", "Ge", "Ge", "Ge", "Ge", "Ge", "Ge", "Ge", "Ge", "Ge", "Ge", "Ge", "Ge", "Ge", "Ge", "Ge", "Ge", "Ge", "Ge", "Ge", "Ge", "Ge", "Ge", "Ge", "Ge", "Ge", "Ge", "Ge", "Ge", "Ge", "Ge", "Ge", "Ge", "Ge", "Ge", "Ge", "Ge", "Ge", "Ge", "Ge", "Ge", "Ge", "Ge", "Ge", "Ge", "Ge", "Ge", "Pd", "Ge", "Ge", "Pd", "Pd", "Pd", "Pd", "Pd", "Pd", "Sb", "Sb", "Sb", "Sb", "Sb", "Sb", "Pd", "Pd", "Pd", "Pd", "Pd", "Pd", "Sb", "Sb", "Sb", "Sb", "Sb", "Sb", "Pd", "Pd", "Pd", "Pd", "Pd", "Pd", "Sb", "Sb", "Sb", "Sb", "Sb", "Sb", "Pd", "Pd", "Pd", "Pd", "Pd", "Pd"], "cartesian_positions_angstrom": [[-0.392, 7.282, -16.244], [-5.622, 5.457, -16.246], [0.993, 3.534, -16.159], [2.988, 6.38, -15.155], [-3.508, 8.356, -15.086], [-2.497, 4.41, -15.09], [0.923, 7.637, -13.952], [-6.974, 5.148, -13.971], [-4.381, 6.112, -13.853], [-1.661, 6.652, -13.86], [-0.361, 3.242, -13.754], [2.365, 3.844, -13.763], [-6.421, 7.375, -12.69], [0.402, 5.39, -12.691], [-1.012, 0.709, -12.477], [-1.922, 8.37, -12.103], [-4.105, 4.385, -12.107], [-1.959, 3.071, -11.889], [-4.058, 9.704, -11.9], [-6.046, 7.091, -10.165], [0.027, 5.67, -10.165], [-1.987, 7.065, -10.006], [-4.031, 5.694, -10.01], [-4.015, 11.319, -9.961], [2.006, 7.123, -9.956], [1.979, 2.802, -8.084], [0.032, 4.291, -8.081], [-2.003, 8.505, -8.021], [-4.015, 4.262, -8.02], [-1.978, 2.89, -7.98], [-4.039, 9.879, -7.981], [-2.007, 7.095, -6.02], [-6.02, 7.095, -6.02], [2.007, 7.095, -6.02], [-4.013, 5.676, -6.02], [-8.027, 5.676, -6.02], [0.0, 5.676, -6.02], [-4.013, 4.257, -4.013], [-4.013, 9.932, -4.013], [0.0, 4.257, -4.013], [-2.007, 8.514, -4.013], [-6.02, 8.514, -4.013], [-2.007, 2.838, -4.013], [-2.007, 7.095, -2.007], [-6.02, 7.095, -2.007], [2.007, 7.095, -2.007], [-4.013, 5.676, -2.007], [-8.027, 5.676, -2.007], [0.0, 5.676, -2.007], [-4.013, 4.257, 0.0], [-4.013, 9.932, 0.0], [0.0, 4.257, 0.0], [-2.007, 8.514, 0.0], [-6.02, 8.514, 0.0], [-2.007, 2.838, 0.0], [-2.007, 7.095, 2.007], [-6.02, 7.095, 2.007], [2.007, 7.095, 2.007], [-4.013, 5.676, 2.007], [-8.027, 5.676, 2.007], [0.0, 5.676, 2.007], [-4.013, 4.257, 4.013], [-4.013, 9.932, 4.013], [0.0, 4.257, 4.013], [-2.007, 8.514, 4.013], [-6.02, 8.514, 4.013], [-2.007, 2.838, 4.013], [-2.007, 7.095, 6.02], [-6.02, 7.095, 6.02], [2.007, 7.095, 6.02], [-4.013, 5.676, 6.02], [-8.027, 5.676, 6.02], [0.0, 5.676, 6.02], [-4.044, 9.879, 7.986], [-1.982, 2.886, 7.987], [-4.018, 4.263, 8.023], [-2.006, 8.504, 8.026], [0.028, 4.29, 8.087], [1.974, 2.798, 8.088], [2.01, 7.122, 9.971], [-4.015, 11.313, 9.973], [-4.031, 5.694, 10.015], [-1.989, 7.07, 10.019], [0.027, 5.672, 10.175], [-6.046, 7.089, 10.176], [-4.066, 9.681, 11.91], [-1.973, 3.04, 11.926], [-4.098, 4.39, 12.114], [-1.915, 8.37, 12.125], [3.025, 6.364, 12.503], [0.397, 5.378, 12.706], [-6.423, 7.361, 12.708], [-0.361, 3.234, 13.78], [2.368, 3.831, 13.786], [-1.64, 6.643, 13.877], [-4.361, 6.093, 13.886], [-6.943, 5.104, 13.983], [0.96, 7.595, 14.004], [-3.529, 8.331, 15.13], [-2.507, 4.393, 15.122], [3.032, 6.357, 15.19], [1.012, 3.526, 16.192], [-5.626, 5.455, 16.279], [-0.398, 7.276, 16.28], [-1.026, 4.891, 17.461], [-2.33, 8.735, 17.56], [0.358, 1.179, 17.521], [-3.7, 3.993, 17.563], [-4.997, 7.832, 17.487], [1.654, 5.879, 17.504], [-1.688, 2.556, 18.755], [-3.014, 6.36, 18.744], [-4.333, 10.177, 18.745], [0.31, 5.411, 19.842], [-1.001, 9.195, 19.9], [-6.35, 7.316, 19.864], [-1.677, 6.825, 21.094], [-3.016, 10.628, 21.119], [-0.339, 3.051, 21.108], [-4.353, 5.888, 21.107], [2.327, 4.024, 21.081], [1.007, 7.753, 21.13], [-2.356, 4.462, 22.346], [-3.69, 8.258, 22.308], [3.024, 6.366, 22.367], [-0.358, 7.279, 23.464], [-5.692, 5.419, 23.466], [1.009, 3.547, 23.456], [-2.362, 8.72, 24.644], [0.347, 1.214, 24.746], [-1.037, 4.925, 24.684], [-5.005, 7.786, 24.639], [1.682, 5.898, 24.701], [-3.71, 3.948, 24.722]]}}], "notes_on_the_results": {"notes": ["at hole barriers under 0.02 eV the Fermi level is inside r²SCAN's own valence band, whose holes may hold the barrier up", "the search could add or remove atoms at the chemical potentials given, as if from a reservoir, and the interface energy includes what that gained; had the two crystals been their only source, with pure elements left over, the same cells would give 0.77 J/m², or less if those elements reacted in turn"]}, "run_times": ["structure search with the learned potential PET-MAD, 2 runs (84 to 134 atoms): 406 to 414 s each on 16 vCPUs (AMD EPYC, Intel Xeon).", "r²SCAN relaxation in our DFT code, 2 runs (84 to 134 atoms): 109 to 366 s each on 16 vCPUs (Intel Xeon).", "r²SCAN single point in our DFT code (84 atoms): 726 s on 16 vCPUs (Intel Xeon).", "r²SCAN single point in our DFT code (134 atoms): 207 s on 60 vCPUs (AMD EPYC)."]}